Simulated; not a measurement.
{"property": "capture of carriers at a defect's level", "host": "α-quartz SiO₂", "formula": "SiO2", "space_group": "P3_221", "defect": "C on a site of Si next to an interstitial Cu", "symbol": "C_Si–Cu_i", "level": "(0/-1)", "method": "Every value is calculated by DFT, and not measured, in our plane-wave PAW DFT code. Each is under its method's name: the screened hybrid HSE06; DD-r²SCAN, which is r²SCAN with a share of 1/ε∞ = 0.417 of unscreened exact exchange; the middle-range hybrid HISS; or plain r²SCAN, whose gap is too narrow. The cell has 144 sites, on r²SCAN's lattice, with one mean-value k-point and smooth cutoffs centred on 510 eV (HSE06 and HISS) and 540 eV (DD-r²SCAN and r²SCAN). Each charge's start came from a search of many sites, shapes and spins in r²SCAN and HSE06, on an earlier build. HSE06 relaxed those starts. To find two states that a downhill path joins, one charge's structure is then given the other charge and relaxed. Each method relaxed both states at those spins, and followed each along the line through the minima, with closed shells kept unpolarised. Lower electronic states were searched for at both minima's structures, and not at the other points. The points take a looser SCF tolerance than the default, which moved a test's energy by under 0.2 meV. Where the carrier leaves its orbital on the defect, the difference of the two curves is extended as a straight line. Levels have Kumagai and Oba's correction (Phys. Rev. B 89, 195205), and count from that method's own band edges. The ions beyond the cell are added, as a second vibration that a point charge displaces, to the relaxation energies, Huang–Rhys factors, light, barriers and cross-sections. Cross-sections follow Alkauskas, Yan and Van de Walle (Phys. Rev. B 90, 075202), on each method's anharmonic curves. All take HSE06's electron–phonon coupling with the bands within 26 meV of the edge, uncorrected for the cell's charge, and a point charge's Sommerfeld factor at HSE06's harmonic mean mass. That analysis is by our own code. There is no spin–orbit coupling, dispersion term, vibrational entropy or narrowing of the gap by vibrations.", "lab_check": {"result": "This kind missed most of the marks that were set before it was compared with measurements. Only its levels passed. The figures are HSE06's, mostly for Si, Ge and GaN, and no gate oxide or silicon nitride was checked.", "levels": "Passed in HSE06 and DD-r²SCAN, and missed in the other two. 55 of 57 were found, and missed by 0.13 eV on average (10% of the gap), and by up to 0.67. DD-r²SCAN's missed by 0.13, HISS's by 0.18 and r²SCAN's by 0.28. Differences within a host missed by 0.14 eV, which is 90% of their mean size, though those over 0.2 eV had the right sign in 93% of pairs. The only three in oxides (Ga₂O₃ and ZnO) were all about 0.4 eV too shallow (34 to 71% of their depth). HSE06's gaps of GaN and AlN are 8% too narrow, and the other hybrids' 5 to 16% too wide. Oxides' gaps may be further off.", "relaxation_energies": "Missed. 20 were too large by 0.17 eV on average (53% of the measured mean), as an offset and not a factor, and the other hybrids' were larger still. In GaN about 0.07 eV of that comes from how the measured ones are defined. Changes within a host were good to 28%, and those over 0.1 eV had the right sign in 96% of pairs. Ten phonon energies were 37% too low, largely as they leave out the ions beyond the cell.", "light": "Missed. All 16 energies were too low, by 0.45 eV on average (17%; DD-r²SCAN's missed by 12% and HISS's by 11%) and by up to 1.3 in ZnO, though changes over 0.2 eV within a host all had the right sign. Ten widths in GaN were within 11% on average, but their order was unreliable.", "cross_sections": "Missed badly. 30 of 44 got a value. The 16 that release under three times their relaxation energy were off by a median factor of 10, and by up to 10⁵. The other 14 were off by a median factor of about 6,000, and by up to 10¹⁰ or more, nearly all too low, as were all 7 at attractive centres.", "barriers": "Missed. The cross-sections' own had a value for only 11, which missed by 0.02 eV on average, or as much as their size. Of the 16 classical barriers on the curves, 8 were under 0.1 eV, and the rest were 0.12 to 2.3 eV. So a high barrier or a small cross-section here doesn't show that the real capture is slow."}, "known_error": "A random sample, of 69 levels of 25 defects, was repeated in HSE06 in a cell about twice as large, at one k-point. In gaps over 2 eV the levels moved by 0.3% of the gap on average, the relaxation energies by 1.5% of their mean and the barriers by 5% of theirs. In narrower gaps those were 1.3%, 7% and 27%, the last mostly in a few cases. Cross-sections typically moved under twofold, but at worst by over 10⁵ (in Ge). By the later, fuller set of those repeats, about one in nine distances between the minima, and one in seven Huang–Rhys factors, moved by 10% or more. Searching 26 crossings in all coordinates changed their barriers by about 20% of their mean, and lowered 5 by over 0.1 eV. In a small cell, VASP's HSE06 repeated 172 sums of the two relaxation energies to 0.3% of their mean in the wider gaps, and to 0.5% in the narrower. In one more it ended in another electronic state, and was 55% higher. A barrier that rests on an extended curve is rough. Searching 61 defects again, with three times the random moves, found a lower state at 7 of their 183 stable charges (4%).", "definitions": "Q is the mass-weighted distance along the straight line from the higher charge's minimum (x = 0) to the lower's (x = 1). A charge's relaxation energy is its energy at the other's structure above its own minimum. Its phonon energy is from the cell's curvature along Q about that minimum, and its Huang–Rhys factor counts the phonons in its relaxation. A barrier on the curves is the least classical energy at which the two states meet, with the carrier at its band's edge. Tunnelling or a crossing off the line can make a real activation energy far lower, and a repulsive centre's field adds to it. Marcus's is (released − λ)²/4λ, for the mean relaxation energy λ, where the two are within twofold. A capture is inverted if it releases more than the final charge's relaxation energy. Light's energies are vertical ones, between the level and that band's edge. They're given where they lie in the gap and both charges keep the carrier on the defect, and don't show that it glows. A width is at half height, for a Gaussian. It takes one vibration along the line for all those in the cell, and so is narrower than they would give wherever soft and stiff ones both take part. A cross-section is for direct capture by many phonons alone, into one final structure, and is the coefficient over √(3kT/m), with the density-of-states mass. It leaves out capture through excited or hydrogen-like states, other vibrations, Auger capture and light, so a real one can be far larger. The carrier is taken to be in its band, though many oxides trap holes by themselves. A host's atom between the sites, with an empty site beside it, has sometimes just swung aside by about 1 Å, with its bonds whole. A small v is a vacancy.", "notes_with_values_in_HSE06_unless_they_name_another_method": ["Some of these results are doubtful; see the notes after them."], "band_gap_eV": {"HSE06": 7.82, "DD-r²SCAN": 10.58, "HISS": 8.97, "r²SCAN": 6.61}, "level_above_valence_band_eV": {"HSE06": 5.62, "DD-r²SCAN": 7.83, "HISS": 6.41, "r²SCAN": 4.5}, "distance_between_the_minima_u½Å": {"HSE06": 5.85, "DD-r²SCAN": 7.14, "HISS": 5.74, "r²SCAN": 5.79}, "longest_move_of_an_atom_Å": {"HSE06": 0.65, "DD-r²SCAN": 0.96, "HISS": 0.61, "r²SCAN": 0.65}, "part_of_each_relaxation_energy_from_ions_beyond_the_cell_eV": 0.33, "states": [{"charge": 0, "net_spin_μB": 1, "structure_in_HSE06": "One Cu lies between the sites, with 2 O at 1.78 Å and 1 C at 1.91 Å. One C lies 0.80 Å from a 4-fold site of Si, with 2 O at 1.28 Å and 1 Cu at 1.91 Å. Those two atoms are 1.91 Å apart.", "relaxation_energy_eV": {"HSE06": 1.71, "DD-r²SCAN": 1.74, "HISS": 1.77, "r²SCAN": 1.58}, "phonon_energy_meV": {"HSE06": 22, "DD-r²SCAN": 23, "HISS": 22, "r²SCAN": 20}, "Huang_Rhys_factor": {"HSE06": 67.0, "DD-r²SCAN": 63.0, "HISS": 68.0, "r²SCAN": 64.0}}, {"charge": -1, "net_spin_μB": 0, "structure_in_HSE06": "One Cu lies 0.80 Å from a 4-fold site of Si, with 1 C at 1.76 Å and 2 O at 1.87 Å. One C lies 0.96 Å from a 4-fold site of Si, with 2 O at 1.32 Å and 1 Cu at 1.76 Å. Those two atoms are 1.76 Å apart.", "relaxation_energy_eV": {"HSE06": 1.43, "DD-r²SCAN": 1.32, "HISS": 1.39, "r²SCAN": 1.51}, "phonon_energy_meV": {"HSE06": 27, "DD-r²SCAN": 27, "HISS": 27, "r²SCAN": 27}, "Huang_Rhys_factor": {"HSE06": 43.0, "DD-r²SCAN": 40.0, "HISS": 42.0, "r²SCAN": 46.0}}], "electron_capture": {"reaction": "C_Si–Cu_i(0) + e⁻ → C_Si–Cu_i(-1)", "centre": "neutral", "energy_released_eV": {"HSE06": 2.2, "DD-r²SCAN": 2.75, "HISS": 2.57, "r²SCAN": 2.11}, "barrier_on_the_curves_eV": {"HSE06": "not found, as the level stops moving", "DD-r²SCAN": "not found, as the level stops moving", "HISS": "not found, as the level stops moving", "r²SCAN": 0.17}, "Marcus's_barrier_eV": {"HSE06": 0.06, "DD-r²SCAN": 0.24, "HISS": 0.15, "r²SCAN": 0.05}, "emitted_light_eV": {"HSE06": 0.77, "DD-r²SCAN": 1.43, "HISS": 1.18, "r²SCAN": 0.6}, "its_width_at_0_K_eV": {"HSE06": 0.5, "HISS": 0.5}, "absorbed_light_that_frees_the_carrier_eV": {"HSE06": 3.91, "DD-r²SCAN": 4.49, "HISS": 4.34, "r²SCAN": 3.69}, "direct_multiphonon_cross_section_at_300_K_cm²": {"r²SCAN": 2.4e-15}, "in_HSE06": {"coupling_eV_per_u½Å": 0.027, "coupling_taken_at": "C_Si–Cu_i(-1)", "Sommerfeld_factor_at_300_K": 1.0}}, "hole_capture": {"reaction": "C_Si–Cu_i(-1) + h⁺ → C_Si–Cu_i(0)", "centre": "attractive", "energy_released_eV": {"HSE06": 5.62, "DD-r²SCAN": 7.83, "HISS": 6.41, "r²SCAN": 4.5}, "barrier_on_the_curves_eV": {"HSE06": "over 2.5", "DD-r²SCAN": "over 2.5", "HISS": "over 2.5", "r²SCAN": "not found, as too few points count"}, "Marcus's_barrier_eV": {"HSE06": "over 2.5", "DD-r²SCAN": "over 2.5", "HISS": "over 2.5", "r²SCAN": 1.41}, "emitted_light_eV": {"HSE06": 3.91, "DD-r²SCAN": 6.09, "HISS": 4.63, "r²SCAN": 2.92}, "its_width_at_0_K_eV": {"HSE06": 0.6, "DD-r²SCAN": 0.56, "HISS": 0.61, "r²SCAN": 0.58}, "absorbed_light_that_frees_the_carrier_eV": {"HSE06": 7.05, "DD-r²SCAN": 9.15, "HISS": 7.8, "r²SCAN": 6.01}, "doubts_on_the_cross_section": "In HSE06 the capture releases over three times its relaxation energy, where one vibration gives far too little, and other routes usually take over. The coupling along the line is very weak, as it is where symmetry forbids it, so other vibrations, or a band just past the edge, may carry the capture. An attractive centre often captures much faster through its hydrogen-like states.", "direct_multiphonon_cross_section_at_300_K_cm²": {"HSE06": "under 1e-24", "HISS": "under 1e-24"}, "in_HSE06": {"coupling_eV_per_u½Å": 0.0002, "coupling_taken_at": "C_Si–Cu_i(0)", "Sommerfeld_factor_at_300_K": 63.0}}, "agreement_between_methods": {"the_level_lies": {"in the gap's upper half": "HSE06, DD-r²SCAN, HISS and r²SCAN"}, "the_electron's_capture_is": {"inverted": "HSE06, DD-r²SCAN, HISS and r²SCAN"}, "the_hole's_capture_is": {"inverted": "HSE06, DD-r²SCAN, HISS and r²SCAN"}, "range_of_λ_among_the_hybrids_as_percent_of_its_mean": 3}, "atoms_in_HSE06": {"orbital_that_takes_the_carrier": "By Löwdin's projections at x = 0.5 and one k-point, which can make like atoms differ, it has 62% on Cu1 (mostly d), 16% on C1 (mostly s), 8% on O4 (mostly p) and 8% on O3 (mostly p), and 0% on the half of the atoms that is furthest from the defect.", "bonds_and_near_distances_that_change_most_Å_from_0_to_-1": ["Cu1–C1 1.911 → 1.761", "O3–Cu1 1.778 → 1.871", "O4–Cu1 1.779 → 1.871", "O1–C1 1.277 → 1.316", "O2–C1 1.277 → 1.316", "O2–Si1 1.668 → 1.637"], "columns": "atom | place at x = 0, in Å from the defect's middle | move to x = 1, in Å | moments at x = 0 and 1, in μB | Bader charges likewise", "nearest_atoms": ["Cu1 | 0.48 -0.83 0.00 | -0.15 0.26 0.00 | 0.64 0.00 | 1.09 0.74", "C1 | -0.48 0.83 0.00 | -0.08 0.13 0.00 | 0.14 0.00 | 1.44 1.17", "O1 | -1.36 1.13 -0.87 | -0.07 0.21 -0.04 | 0.02 0.00 | -1.43 -1.45", "O2 | -0.30 1.75 0.87 | -0.15 0.16 0.03 | 0.02 0.00 | -1.43 -1.45", "O3 | 2.06 -0.17 -0.45 | -0.01 -0.58 -0.25 | 0.07 0.00 | -1.50 -1.55", "O4 | -0.90 -1.86 0.45 | 0.52 -0.28 0.26 | 0.07 0.00 | -1.50 -1.55", "Si1 | 0.90 2.49 1.76 | -0.07 0.01 -0.02 | 0.00 0.00 | 3.35 3.35"]}, "curves_in_HSE06": {"columns": "x | Q in u½Å | the cell's energy in eV above its own minimum, of C_Si–Cu_i(0) | of C_Si–Cu_i(-1). Brackets mark a point that the curve leaves out, as one charge's electrons are changing their state there or before it, and a dash one that wasn't obtained.", "points": ["-0.96 | -5.61 | 2.598 | 3.936", "-0.72 | -4.24 | 1.410 | 2.810", "-0.50 | -2.93 | 0.627 | 2.026", "-0.30 | -1.74 | 0.201 | 1.538", "0.00 | 0.00 | 0.000 | 1.098", "0.17 | 0.98 | 0.047 | 0.911", "0.33 | 1.95 | 0.167 | 0.713", "0.50 | 2.93 | 0.345 | 0.489", "0.67 | 3.90 | 0.588 | 0.260", "0.83 | 4.88 | 0.920 | 0.075", "1.00 | 5.85 | 1.377 | 0.000", "1.24 | 7.23 | 2.299 | 0.190", "1.41 | 8.26 | 3.230 | 0.618", "1.61 | 9.40 | 4.520 | 1.407", "1.81 | 10.59 | 6.157 | 2.600"]}, "repeats": {"HSE06_in_72_sites_at_one_k_point": {"note": "An atom ended 0.4 Å from its start.", "level_above_valence_band_eV": 5.64, "distance_u½Å": 6.2, "relaxation_energies_eV": [1.71, 1.37], "barriers_eV": {"electron": "not found, as the level stops moving", "hole": "over 2.5"}, "sum_of_that_cell's_own_two_relaxation_energies_at_those_structures_eV": {"HSE06 in our DFT code": 2.248, "HSE06 in VASP 6.6.1, at 600 eV": 2.262, "the RPA on HSE06's orbitals, in our DFT code, for which one k-point is rough, above all in a narrow gap": 2.231}}, "HSE06_in_288_sites_at_one_k_point": {"level_above_valence_band_eV": 5.45, "distance_u½Å": 6.45, "relaxation_energies_eV": [1.64, 1.53], "barriers_eV": {"electron": "not found, as the level stops moving", "hole": "over 2.5"}, "cross_sections_at_300_K_cm²": {"hole": "under 1e-24"}}, "electron's_barrier_in_HSE06_by_a_search_in_all_coordinates_eV": "0.14, by extrapolation"}, "host_crystal": {"primitive_cell_Å": ["4.9192 0.0000 0.0000", "-2.4596 4.2602 0.0000", "0.0000 0.0000 5.4160"], "supercell_matrix": [[-2, 1, 0], [-2, -3, 0], [2, 1, 2]], "nearest_image_Å": 13, "means_over_directions_in_r²SCAN": {"optical_permittivity": 2.4, "static_permittivity": 4.5, "mean_longitudinal_optical_phonon_meV": 124}, "masses_of_one_band_and_valley_in_HSE06": {"electron": {"density_of_states": 0.49, "harmonic_mean": 0.49}, "hole": {"density_of_states": 4.2, "harmonic_mean": 3.0}}}, "notes_on_the_results": {"notes_with_values_in_HSE06_unless_they_name_another_method": ["This C_Si–Cu_i(-1) lies 0.40 eV above the lowest that was found at that charge, and so is metastable. The level between the two charges' lowest states is at 5.22 eV from the valence band's edge.", "In HSE06, DD-r²SCAN and HISS the level stops moving along the line before it reaches the conduction band. An excited state, which an extended curve may follow, or other motions could still take it there, so this doesn't show that electrons are captured slowly.", "In HSE06, DD-r²SCAN, HISS and r²SCAN an atom moves by over 0.6 Å, so one straight vibration describes the change only roughly.", "In DD-r²SCAN an atom ended over 0.25 Å from its start, so the values are for another structure than HSE06's.", "A level that involves a strongly relaxed state can depend on the cell. "]}, "run_times": ["HSE06 relaxation and search for lower electronic states in our DFT code, 4 runs (145 atoms): 20 to 34 s each on one H100.", "HSE06 in our DFT code: both charges' relaxations, the points of both curves, and the searches for lower electronic states, 3 runs (73 to 289 atoms): 111 to 453 s each on one H100.", "HSE06 relaxation of the perfect supercell, and band edges in the primitive cell, in our DFT code, 3 runs (72 to 288 atoms): 14 to 18 s each on one H200.", "HSE06 electron–phonon couplings with the band edges in our DFT code, 2 runs (145 to 289 atoms): 115 to 385 s each on one H100.", "DD-r²SCAN in our DFT code: both charges' relaxations, the points of both curves, and the searches for lower electronic states (145 atoms): 317 s on one H100.", "DD-r²SCAN relaxation of the perfect supercell, and band edges in the primitive cell, in our DFT code (144 atoms): 14 s on one H200.", "HISS in our DFT code: both charges' relaxations, the points of both curves, and the searches for lower electronic states (145 atoms): 216 s on one H100.", "HISS relaxation of the perfect supercell, and band edges in the primitive cell, in our DFT code (144 atoms): 24 s on one H200.", "r²SCAN in our DFT code: both charges' relaxations, the points of both curves, and the searches for lower electronic states (145 atoms): 805 s on 32 vCPUs (AMD EPYC 9755).", "r²SCAN relaxation of the perfect supercell, and band edges in the primitive cell, in our DFT code (144 atoms): 10 s on 32 vCPUs (AMD EPYC).", "HSE06 search for the two states' crossing in all coordinates, in our DFT code (145 atoms): 306 s on one H100.", "two points in the RPA on HSE06's orbitals in our DFT code, in the small cell, 2 runs (73 atoms): 125 to 202 s each on one H100."]}